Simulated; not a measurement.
{"formula": "Sr2PdTiO6", "space_group": "I4/m", "property": "spin–orbit splittings at the band edges", "method": {"name": "r²SCAN with spin–orbit coupling", "program": "dft", "known_error": "In our tests on 11 semiconductors with no atom heavier than tellurium, r²SCAN's split-off energies were typically 5% under the measured ones (in Carrier and Wei, arXiv:cond-mat/0403409), while its gaps are usually too narrow, and its spin splittings have had only one test against measurement (Sakano et al., arXiv:1205.3005)."}, "notes": ["The bands, and so the gap, were made self-consistent with spin–orbit coupling, with no atom moved.", "The crystal has an inversion, which with time reversal keeps every level twofold, so no band's spins are split.", "Coordinates of k are in the reciprocal axes of the conventional cell."], "caution": "The crystal's structure or ground state is in some doubt; see the notes after the results.", "values": {"r²SCAN_gap_without_the_coupling_eV": 1.04, "r²SCAN_gap_with_the_coupling_eV": 1.0, "valence_top_at": "zone-boundary point k = (0, 0, 1)", "conduction_bottom_at": "Γ", "valence_spin_splitting_meV": 0, "valence_spin_splitting_coefficient_α_eV_Å": 0, "conduction_spin_splitting_meV": 0, "conduction_spin_splitting_coefficient_α_eV_Å": 0}, "structure": {"cell": {"a": 5.511, "c": 7.886}, "sites": [["Sr", "4d", 0, 0.5, 0.25], ["Pd", "2a", 0, 0, 0], ["Ti", "2b", 0, 0, 0.5], ["O", "4e", 0, 0, 0.2524], ["O", "8h", 0.2202, 0.2856, 0]], "relaxed_in": "r²SCAN", "starting_structure": "a calculated one, made by putting other elements into a structure from the Materials Project or the Crystallography Open Database and relaxing it with the learned potential PET-OMat"}, "ground_state": {"method": "r²SCAN", "program": "dft", "energy_above_hull_meV_per_atom": 4, "magnetic_order": "none"}, "notes_on_the_results": {"notes": ["Without the coupling, neither edge is a threefold level that lies clear of the other bands, so no split-off energy is given.", "The remaining notes are on the crystal's structure and ground state.", "In our tests on compounds of Rh, Ir, Pd, Pt or Au with oxygen or a halogen, so narrow a gap in r²SCAN was typically 45 to 65% narrower than HSE06's, which may itself be too wide."]}, "run_times": {"this_property": ["r²SCAN+SOC single point with band energies (10 atoms, 4×4×4 k-mesh, with a search for the band edges over many further k-points): 9 s on 16 vCPUs (AMD EPYC)."]}}